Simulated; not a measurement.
{"material": "amorphous Hf₀.₉Tm₀.₁O₁.₉₅ on 4H-SiC", "family": "amorphous insulators on GaN and silicon carbide", "design": {"channel": "4H-SiC", "host": "Hf", "guest": "Tm", "share": 0.1, "nitrogen": 0}, "what": "one cell of amorphous Hf₀.₉Tm₀.₁O₁.₉₅", "formula": "Hf32Tm4O70", "method": "Quenched from the melt with the learned potential PET-MAD, which also gave the vibrations, and relaxed with its cell in r²SCAN (our DFT code). The gap with vibrations is from one snapshot, so its difference from the gap at rest is noisy. A gap is at Γ. It passes over one filled level for every 20 anions, and up to as many empty ones that are spread over fewer than ten atoms. The optical permittivity is from r²SCAN in VASP.", "check_against_measurements": {"summary": "Barriers for holes were compared with 18 photoemission values from three groups, mostly of simple oxides on GaN. A change of insulator within one group's values was 0.63 eV off, against 1.03 eV for predicting no change, but among the metal oxides alone it was hardly better than predicting no change. Barriers for electrons failed the same check (1.6 eV off, no better than no change), and oxynitrides, the interface's own dipole and the other properties are unchecked.", "properties": {"barrier for holes": {"bar": "missed, with an error in a change of 0.63 eV, where 0.5 was allowed and predicting no change gives 1.03", "least_change_taken_as_resolved": "0.65 eV"}}, "failed": {"barrier for electrons": "an error in a change of 1.63 eV, against a bar of 0.50 and 1.60 for predicting no change"}}, "known_limit": "Against 12 measured cases on GaN and SiC, ten of this method's conduction edges were within about 0.8 eV, as often high as low. MgO's was about 3 eV too low, and that of an oxide of Al and Ti 1.5 eV too high. So a change in the barrier for electrons between insulators was no better than predicting none. Where our DFT code holds a lanthanide's 4f shell in the core, it uses pslibrary's PAW files with an added f projector. That projector was set by agreement with VASP, so a repeat in VASP isn't wholly independent.", "caveats": ["The learned potential treated Tm as Lu. DFT has Tm with its 4f shell in the core, so the edges leave out any 4f levels.", "By our own rule, a cell is partly crystallised if its cations' strongest Bragg peak is over half a perfect crystal's. Glassy ones have 0.15 to 0.4 of it, and some lie between.", "The hybrid's gaps of these glasses can miss those of real films by about 2 eV either way. Silica's is 9.9 eV against a measured 8.9 (Afanas'ev and Stesmans, 2000), and MgO's barriers on GaN are 2.3 eV for holes and 0.1 for electrons, against a measured 1.2 and 2.8 (Supardan and colleagues, 2019)."], "quench_ps": 13.8, "partly_crystallised": false, "density_g_cm3": 8.542, "optical_permittivity_zz": 3.823, "gap_ev": {"r2scan": 4.759, "hse06": 5.819, "dielectric_dependent_pbe0": 6.681, "dielectric_dependent_pbe0_with_vibrations": 6.19}, "cations": {"Hf": {"anions_around": 6.312, "median_bond_angstrom": 2.095}, "Tm": {"anions_around": 6.25, "median_bond_angstrom": 2.215}}, "largest_force_left_ev_angstrom": 0.035, "structure_from_learned_potential": {"lattice_angstrom": [[11.398, 0.0, 0.0], [0.0, 11.398, 0.0], [0.0, 0.0, 11.398]], "sites_fractional": [["Hf", 0.8114, 0.84, 0.7006], ["Hf", 0.0385, 0.8131, 0.9403], ["Hf", 0.1513, 0.8888, 0.243], ["O", 0.3499, 0.4973, 0.4336], ["O", 0.4125, 0.3736, 0.8919], ["Tm", 0.2433, 0.7126, 0.6987], ["O", 0.1453, 0.8464, 0.7897], ["Hf", 0.5463, 0.6986, 0.7485], ["O", 0.7264, 0.7786, 0.2229], ["O", 0.4065, 0.1061, 0.0697], ["O", 0.6068, 0.3431, 0.6892], ["O", 0.8774, 0.6753, 0.6612], ["O", 0.6953, 0.7534, 0.8298], ["Tm", 0.8676, 0.0345, 0.9204], ["O", 0.9147, 0.8714, 0.8317], ["O", 0.1816, 0.2106, 0.8752], ["O", 0.1495, 0.825, 0.0798], ["O", 0.2261, 0.7135, 0.2641], ["O", 0.8604, 0.3424, 0.408], ["Hf", 0.8422, 0.1856, 0.311], ["O", 0.9024, 0.2094, 0.8137], ["Hf", 0.369, 0.3252, 0.4726], ["O", 0.2584, 0.2648, 0.0818], ["O", 0.9282, 0.5714, 0.4362], ["O", 0.1258, 0.5231, 0.0996], ["Tm", 0.6653, 0.1846, 0.7665], ["Hf", 0.2303, 0.6162, 0.4208], ["Hf", 0.5839, 0.136, 0.0891], ["O", 0.3848, 0.605, 0.7441], ["Hf", 0.5523, 0.0941, 0.4335], ["Hf", 0.8566, 0.6867, 0.3149], ["O", 0.9244, 0.6772, 0.968], ["O", 0.7183, 0.1725, 0.956], ["O", 0.6504, 0.7794, 0.6071], ["O", 0.5095, 0.1318, 0.2583], ["O", 0.3991, 0.7407, 0.0486], ["Hf", 0.5003, 0.4715, 0.0257], ["O", 0.365, 0.1231, 0.4372], ["O", 0.5057, 0.1369, 0.8517], ["Hf", 0.166, 0.0209, 0.7851], ["Hf", 0.3555, 0.2042, 0.9309], ["O", 0.6112, 0.9413, 0.0906], ["O", 0.6663, 0.9697, 0.356], ["O", 0.1302, 0.9352, 0.4223], ["Hf", 0.2461, 0.6674, 0.084], ["Hf", 0.3321, 0.1249, 0.2372], ["O", 0.5823, 0.5662, 0.6324], ["Hf", 0.2163, 0.3994, 0.1965], ["O", 0.7728, 0.0193, 0.7419], ["O", 0.1316, 0.4873, 0.3362], ["Hf", 0.3097, 0.9376, 0.4714], ["O", 0.9071, 0.0167, 0.2771], ["O", 0.3202, 0.0388, 0.8581], ["O", 0.0771, 0.1354, 0.6868], ["O", 0.316, 0.9494, 0.2889], ["Hf", 0.6199, 0.8156, 0.4155], ["Hf", 0.4689, 0.4412, 0.7322], ["O", 0.3495, 0.349, 0.6433], ["O", 0.8386, 0.3294, 0.1893], ["O", 0.2884, 0.0011, 0.6385], ["O", 0.5709, 0.5472, 0.8725], ["O", 0.9263, 0.1495, 0.0639], ["O", 0.5349, 0.3035, 0.4636], ["Hf", 0.0953, 0.176, 0.053], ["O", 0.1392, 0.6021, 0.5785], ["Hf", 0.7371, 0.618, 0.5611], ["Hf", 0.4424, 0.01, 0.7267], ["O", 0.3014, 0.2895, 0.3072], ["O", 0.9914, 0.8046, 0.2953], ["O", 0.6916, 0.6345, 0.3974], ["O", 0.8312, 0.4627, 0.955], ["O", 0.2903, 0.7641, 0.5186], ["Hf", 0.952, 0.9325, 0.4296], ["O", 0.8175, 0.8114, 0.4538], ["Hf", 0.049, 0.2986, 0.7829], ["Hf", 0.5443, 0.7739, 0.1384], ["O", 0.7794, 0.2177, 0.6201], ["Hf", 0.7061, 0.3318, 0.5245], ["O", 0.0268, 0.3509, 0.6159], ["Hf", 0.9836, 0.5172, 0.6111], ["O", 0.487, 0.9229, 0.4847], ["O", 0.1611, 0.0624, 0.1755], ["O", 0.0652, 0.3033, 0.2082], ["Hf", 0.0142, 0.5269, 0.9609], ["O", 0.9287, 0.1107, 0.4654], ["O", 0.7307, 0.1208, 0.1829], ["Hf", 0.9101, 0.1074, 0.6391], ["O", 0.1499, 0.6596, 0.925], ["O", 0.0658, 0.0194, 0.9354], ["O", 0.0341, 0.4857, 0.79], ["O", 0.8813, 0.902, 0.053], ["O", 0.94, 0.933, 0.6089], ["O", 0.8957, 0.5632, 0.1998], ["O", 0.5665, 0.3186, 0.072], ["Hf", 0.9589, 0.4342, 0.2953], ["O", 0.4993, 0.7659, 0.2991], ["O", 0.7033, 0.1869, 0.4095], ["Hf", 0.7749, 0.9436, 0.1806], ["O", 0.5567, 0.0949, 0.6221], ["O", 0.6056, 0.6106, 0.0894], ["O", 0.0169, 0.3372, 0.9721], ["Tm", 0.7418, 0.6242, 0.9589], ["O", 0.8032, 0.4626, 0.6011], ["O", 0.4444, 0.8393, 0.748], ["Hf", 0.8363, 0.2974, 0.0203], ["O", 0.3523, 0.5074, 0.117]]}, "structure_after_r2scan": {"lattice_angstrom": [[11.553, -0.221, 0.296], [-0.221, 11.247, 0.064], [0.296, 0.064, 11.243]], "sites_fractional": [["Hf", 0.8078, 0.8637, 0.6913], ["Hf", 0.0311, 0.8248, 0.9393], ["Hf", 0.1573, 0.8777, 0.2439], ["O", 0.3539, 0.4937, 0.4348], ["O", 0.4113, 0.37, 0.8941], ["Tm", 0.2447, 0.7007, 0.7172], ["O", 0.1473, 0.8487, 0.7921], ["Hf", 0.5459, 0.6994, 0.754], ["O", 0.7183, 0.7775, 0.2302], ["O", 0.4037, 0.1001, 0.073], ["O", 0.6105, 0.3353, 0.6852], ["O", 0.8812, 0.6735, 0.6661], ["O", 0.6975, 0.7495, 0.8257], ["Tm", 0.8649, 0.0366, 0.909], ["O", 0.9264, 0.8851, 0.8094], ["O", 0.1821, 0.2103, 0.8788], ["O", 0.144, 0.8169, 0.0769], ["O", 0.2267, 0.7082, 0.2634], ["O", 0.877, 0.3338, 0.4111], ["Hf", 0.8558, 0.1886, 0.2883], ["O", 0.9051, 0.2218, 0.834], ["Hf", 0.3805, 0.3187, 0.47], ["O", 0.2572, 0.2575, 0.0879], ["O", 0.9293, 0.5773, 0.4313], ["O", 0.1157, 0.5221, 0.112], ["Tm", 0.6697, 0.1746, 0.7667], ["Hf", 0.2388, 0.6119, 0.4251], ["Hf", 0.5799, 0.1344, 0.0868], ["O", 0.3874, 0.5956, 0.7493], ["Hf", 0.557, 0.0924, 0.4293], ["Hf", 0.8541, 0.6942, 0.3147], ["O", 0.9272, 0.6792, 0.9596], ["O", 0.7167, 0.176, 0.9558], ["O", 0.6454, 0.783, 0.6077], ["O", 0.5059, 0.1341, 0.2585], ["O", 0.3992, 0.7385, 0.048], ["Hf", 0.4955, 0.4687, 0.0266], ["O", 0.3667, 0.1231, 0.4405], ["O", 0.5041, 0.1325, 0.8542], ["Hf", 0.1644, 0.0277, 0.7813], ["Hf", 0.3546, 0.1983, 0.9344], ["O", 0.6008, 0.9368, 0.0918], ["O", 0.6538, 0.9609, 0.35], ["O", 0.1302, 0.9248, 0.4295], ["Hf", 0.2422, 0.6634, 0.0787], ["Hf", 0.3302, 0.124, 0.2407], ["O", 0.5847, 0.5658, 0.6365], ["Hf", 0.2131, 0.3935, 0.2023], ["O", 0.7344, 0.9963, 0.7763], ["O", 0.1334, 0.4824, 0.3447], ["Hf", 0.3071, 0.9331, 0.4751], ["O", 0.8788, 0.0054, 0.2844], ["O", 0.313, 0.0382, 0.8585], ["O", 0.0802, 0.1463, 0.6856], ["O", 0.3179, 0.9469, 0.2904], ["Hf", 0.606, 0.8061, 0.4177], ["Hf", 0.4752, 0.4352, 0.7312], ["O", 0.3591, 0.3387, 0.6433], ["O", 0.843, 0.3425, 0.1857], ["O", 0.2898, 0.0031, 0.6411], ["O", 0.5737, 0.5421, 0.8727], ["O", 0.9226, 0.1477, 0.0795], ["O", 0.5464, 0.3017, 0.4533], ["Hf", 0.093, 0.1701, 0.0621], ["O", 0.139, 0.5968, 0.582], ["Hf", 0.7423, 0.6244, 0.5668], ["Hf", 0.4412, 0.0061, 0.7276], ["O", 0.2975, 0.289, 0.3124], ["O", 0.9921, 0.8122, 0.2915], ["O", 0.6931, 0.6349, 0.4041], ["O", 0.8357, 0.4627, 0.9525], ["O", 0.2919, 0.759, 0.5255], ["Hf", 0.9554, 0.9424, 0.4264], ["O", 0.8292, 0.8092, 0.4737], ["Hf", 0.0553, 0.3023, 0.7927], ["Hf", 0.5362, 0.7673, 0.1422], ["O", 0.7925, 0.2117, 0.6204], ["Hf", 0.711, 0.3235, 0.5233], ["O", 0.016, 0.349, 0.6174], ["Hf", 0.9771, 0.5275, 0.6162], ["O", 0.4805, 0.9199, 0.4899], ["O", 0.1583, 0.0544, 0.1807], ["O", 0.0598, 0.2957, 0.2136], ["Hf", 0.0163, 0.53, 0.965], ["O", 0.9872, 0.1314, 0.4107], ["O", 0.7237, 0.125, 0.1786], ["Hf", 0.9536, 0.1819, 0.572], ["O", 0.1598, 0.6497, 0.9176], ["O", 0.0619, 0.0194, 0.9405], ["O", 0.0357, 0.4873, 0.7892], ["O", 0.8692, 0.8989, 0.0434], ["O", 0.9085, 0.9955, 0.5934], ["O", 0.8952, 0.575, 0.1969], ["O", 0.5556, 0.3171, 0.0731], ["Hf", 0.9632, 0.4468, 0.2919], ["O", 0.4877, 0.7496, 0.3081], ["O", 0.7191, 0.176, 0.4088], ["Hf", 0.7601, 0.9454, 0.1757], ["O", 0.5587, 0.0958, 0.6182], ["O", 0.6013, 0.6101, 0.0891], ["O", 0.0253, 0.3414, 0.9784], ["Tm", 0.7439, 0.6231, 0.954], ["O", 0.8015, 0.4629, 0.5952], ["O", 0.4377, 0.8338, 0.7561], ["Hf", 0.8408, 0.2959, 0.0144], ["O", 0.3425, 0.5049, 0.1138]]}, "run_times": ["r²SCAN and HSE06 on the channel's crystal in our DFT code (8 atoms): 8 s on 16 vCPUs (Intel Xeon).", "melt, quench and vibrations of the glass with PET-MAD, 6 runs (106 atoms): 1,986 to 2,251 s each on 4 vCPUs (AMD EPYC).", "r²SCAN relaxation of the glass in our DFT code, 6 runs (106 atoms): 213 to 810 s each on 16 vCPUs (AMD EPYC, Intel Xeon).", "levels of the glass in our DFT code, once with HSE06 and twice with dielectric-dependent PBE0, 6 runs (106 atoms): 457 to 835 s each on 16 vCPUs (AMD EPYC, Intel Xeon).", "melt and quench of the insulator on the channel with PET-MAD, 10 runs (286 atoms): 1,159 to 1,837 s each on 16 vCPUs (AMD EPYC).", "r²SCAN relaxation of the stack in our DFT code, 10 runs (382 atoms): 309 to 1,079 s each on 16 vCPUs (AMD EPYC, Intel Xeon)."]}